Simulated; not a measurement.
{"formula": "YPt2B", "space_group": "P6_222", "property": "Seebeck coefficient against doping and temperature", "of": {"carriers": "holes"}, "method": {"name": "Boltzmann equation at a constant relaxation time, on HSE06's bands with spin–orbit coupling, as our own script fitted them to its levels and r²SCAN's", "program": "The DFT code and BoltzTraP2 26.3.1", "known_error": "In our tests on five undoped semimetals at 300 K, it had the wrong sign in two, and missed the measured coefficients by 8 to 79 μV/K, while it gave another, Fe₂VAl, a false gap of about 1 eV. In later tests with the DFT code on ScAs and WSi₂, whose bands overlap by over 1 eV, it had the right signs, and missed their small coefficients by up to 7 μV/K. Our only test on a doped crystal whose bands overlap by over 0.1 eV in r²SCAN was Cu₃SbSe₄, which is really a semiconductor, and there it missed measured coefficients by up to 370 μV/K."}, "notes": ["BoltzTraP2 interpolated the bands from 578 k-points that symmetry leaves distinct, and misses further points near the edges by about 5 meV.", "Each mass is that of one parabolic band with as many holes and the same conductivity or Seebeck coefficient. Those are of the holes alone, and count the undoped crystal's own among them.", "The values without an axis are for grains of all orientations side by side.", "While one sign of carrier conducts, the coefficient depends on how the relaxation time changes with energy, and not on its length. The second set of values has scattering in proportion to the density of states, which in doped crystals missed measurements by more, nearly always falling short, and sometimes had the wrong sign. Among undoped semimetals it had the measured sign in CoSi, NbP, NbAs, TaAs and ScAs, but on r²SCAN's bands not in Fe₂VAl.", "Doping only moves the Fermi level in the static crystal's bands, which is crude at 10²¹ per cm³. Phonon drag and polarons are left out, and whether the crystal can be so doped or so heated isn't calculated."], "caution": "Some of these results are doubtful; see the notes after them.", "values": {"net_doping_per_cm3": [1e+18, 1e+19, 1e+20, 1e+21], "seebeck_coefficient_microvolt_per_K": {"300 K": [-5, -4, -3, 14], "600 K": [-9, -8, -5, 23], "900 K": [-19, -18, -14, 21]}, "seebeck_coefficient_with_scattering_by_density_of_states_microvolt_per_K": {"300 K": [-49, -49, -49, -6], "600 K": [-62, -62, -62, -22], "900 K": [-64, -64, -63, -36]}, "seebeck_coefficient_by_axis_microvolt_per_K": {"a": {"300 K": [3, 3, 4, 16], "600 K": [-3, -3, 1, 25], "900 K": [-20, -19, -14, 21]}, "c": {"300 K": [-13, -12, -10, 11], "600 K": [-14, -14, -11, 20], "900 K": [-18, -17, -14, 21]}}, "conductivity_over_relaxation_time_1e18_per_ohm_m_s": {"300 K": [41, 41, 40, 42], "600 K": [44, 44, 44, 46], "900 K": [49, 49, 49, 50]}, "conductivity_over_relaxation_time_by_axis_1e18_per_ohm_m_s": {"a": {"300 K": [31, 31, 31, 35], "600 K": [34, 34, 34, 37], "900 K": [38, 38, 38, 40]}, "c": {"300 K": [59, 59, 58, 57], "600 K": [64, 64, 64, 64], "900 K": [72, 71, 71, 71]}}, "undoped_seebeck_coefficient_microvolt_per_K": {"300 K": -5, "600 K": -9, "900 K": -19}, "undoped_seebeck_coefficient_with_scattering_by_density_of_states_microvolt_per_K": {"300 K": -49, "600 K": -62, "900 K": -64}, "undoped_seebeck_coefficient_by_axis_microvolt_per_K": {"a": {"300 K": 3, "600 K": -3, "900 K": -20}, "c": {"300 K": -13, "600 K": -14, "900 K": -18}}, "undoped_conductivity_over_relaxation_time_1e18_per_ohm_m_s": {"300 K": 41, "600 K": 44, "900 K": 49}, "undoped_conductivity_over_relaxation_time_by_axis_1e18_per_ohm_m_s": {"a": {"300 K": 31, "600 K": 34, "900 K": 38}, "c": {"300 K": 59, "600 K": 64, "900 K": 72}}, "undoped_carriers_of_each_sign_per_cm3": {"300 K": 3.7e+20, "600 K": 4.5e+20, "900 K": 5.6e+20}, "fermi_level_below_the_valence_band_top_eV": {"300 K": [0.13, 0.13, 0.14, 0.22], "600 K": [0.11, 0.11, 0.12, 0.21], "900 K": [0.1, 0.1, 0.11, 0.2]}, "conductivity_mass_in_electron_masses": {"300 K": [0.8, 0.81, 0.85, 1.1], "600 K": [0.94, 0.94, 0.96, 1.1], "900 K": [1.0, 1.0, 1.1, 1.2]}, "seebeck_mass_in_electron_masses": {"300 K": [1.4, 1.4, 1.5, 2.0], "600 K": [1.7, 1.7, 1.7, 1.9], "900 K": [1.7, 1.7, 1.7, 1.8]}, "highest_power_factor_over_relaxation_time_1e10_W_per_m_K2_s": {"300 K": 0.81, "600 K": 2.4, "900 K": 2.2}, "doping_at_that_power_factor_per_cm3": {"300 K": 1e+21, "600 K": 1e+21, "900 K": 1e+21}, "seebeck_coefficient_at_that_power_factor_microvolt_per_K": {"300 K": 14, "600 K": 23, "900 K": 21}, "overlap_of_these_bands_eV": 0.36}, "structure": {"cell": {"a": 5.322, "c": 7.963}, "sites": [["Y", "3c", 0.5, 0, 0], ["Pt", "6i", 0.1525, 0.305, 0], ["B", "3d", 0.5, 0, 0.5]], "relaxed_in": "r²SCAN", "starting_structure": "a calculated one from the Materials Project"}, "ground_state": {"method": "r²SCAN", "program": "dft", "energy_above_hull_meV_per_atom": 0, "magnetic_order": "none"}, "notes_on_the_results": {"notes": ["The bands are r²SCAN's, corrected by a fit to HSE06's own levels at 62 k-points. Near the edges the fit misses a point that is left out of it by about 27 meV, on average.", "The bands have an overlap of 0.36 eV, against an overlap of 0.33 eV in r²SCAN with spin–orbit coupling. A narrow gap or an overlap can change much with the method, and these results with it.", "Within 0.3 eV of their top, the valence bands have maxima at a point near k = (0.17, 0.17, 0.5) (6 valleys, with one spin), at a point near k = (0.14, 0.14, 0.5) (6 valleys, with one spin, 0.15 eV lower) and at Γ (one valley, 0.19 eV lower). Here k is in the reciprocal axes of the conventional cell. Near the valence band's top the fit misses one of HSE06's own levels by 27 meV, so a valley there may be only the fit's, and the holes' masses and coefficients may be well off. Near the conduction band's bottom the fit misses one of HSE06's own levels by 32 meV. Valleys with a barrier of under 15 meV between them count as one. Where the coupling parts the spins, a valley that is named for a point may lie beside it.", "If the real crystal has a gap, even HSE06 may leave it too narrow or closed, since the structure was relaxed without one, which can move the bonds that set it.", "The undoped crystal's own electrons and holes change the coefficient by 10 μV/K or more up to 10²¹ per cm³ at 300 K, up to 10²¹ at 600 K and up to 10²¹ at 900 K, and the second set's often at heavier doping and lower temperature too. Those values, of which some even have their sign reversed, hang on the overlap, and on giving electrons and holes the same relaxation time.", "The undoped values hang on the overlap, and the coefficient above all on the assumption that electrons and holes have the same relaxation time.", "The highest power factor is sought among the dopings of 10¹⁷ to 10²¹ per cm³ that give the coefficient the carriers' own sign, and leave the Fermi level within 0.5 eV of the overlap. At 300, 600 and 900 K it is still rising at one of those limits. At 300, 600 and 900 K its coefficient is under 100 μV/K in size, so the carriers' own conduction of heat would leave a poor thermoelectric."]}, "run_times": {"this_property": ["r²SCAN+SOC single point with band energies, 12 runs (12 atoms, 384 k-points): from 29 s (bands at 8 k-points) to 1.7 min (bands at 97 k-points) on 16 vCPUs (AMD EPYC), summing to 10 min.", "Gaussian-process model of a hybrid's correction to the bands, 5 runs: 3 to 4 s each on 4 vCPUs (AMD EPYC), summing to 17 s.", "HSE06+SOC single point with band energies, 9 runs (12 atoms, 48 k-points, bands at 6 k-points, light settings): 3.3 to 4.1 min each on 32 vCPUs (AMD EPYC), summing to 33 min.", "BoltzTraP2, band interpolation and Boltzmann transport (12 atoms, 18 bands, 578 irreducible k-points): 29 s on 4 vCPUs (AMD EPYC).", "BoltzTraP2, band interpolation and search for valleys (12 atoms, 18 bands, 578 irreducible k-points): 25 s on 4 vCPUs (AMD EPYC).", "Together these used 20 vCPU-hours."]}}